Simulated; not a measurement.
{"formula": "Rb2TlInSe4", "space_group": "I-4", "property": "effective masses", "method": {"name": "r²SCAN+rVV10 without spin–orbit coupling or phonons, as the bare bands' conductivity masses, averaged over each edge's carriers at 300 K", "program": "The DFT code and BoltzTraP2 26.3.1", "known_error": "In our tests against HSE06 with spin–orbit coupling, r²SCAN's mean masses were 8% off for the electrons of 12 semiconductors and 13% off for the holes of nine, which were mostly too light."}, "notes": ["A carrier's mass is the harmonic mean over directions.", "The distance to the next band is the least at one k-point, among the states within 0.1 eV of the edge.", "Spin–orbit coupling on its heavy atoms can change the masses markedly.", "The remaining notes are on the crystal's structure and ground state.", "The gap in r²SCAN+rVV10 is typically 20 to 30% too narrow, by our tests."], "structure": {"cell": {"a": 7.829, "c": 8.754}, "sites": [["Rb", "2a", 0, 0, 0], ["Rb", "2c", 0, 0.5, 0.25], ["Tl", "2b", 0, 0, 0.5], ["In", "2d", 0, 0.5, 0.75], ["Se", "8g", 0.1737, 0.2551, 0.627]], "relaxed_in": "r²SCAN+rVV10", "starting_structure": "a calculated one from the Alexandria database"}, "values": {"electron_mass_mₑ": 0.35, "electron_masses_by_direction_mₑ": {"in the ab plane": 0.35, "along c": 0.36}, "electron_density_of_states_mass_mₑ": 0.33, "effective_density_of_conduction_states_at_300_K_per_cm3": 4.7e+18, "conduction_bottom_at": "Γ", "distance_to_the_next_conduction_band_eV": 1.93, "hole_mass_mₑ": 0.67, "hole_masses_by_direction_mₑ": {"in the ab plane": 1.1, "along c": 0.38}, "hole_density_of_states_mass_mₑ": 0.71, "effective_density_of_valence_states_at_300_K_per_cm3": 1.5e+19, "valence_top_at": "Γ", "distance_to_the_next_valence_band_eV": 0.73}, "ground_state": {"method": "r²SCAN+rVV10", "program": "dft", "energy_above_hull_meV_per_atom": 53, "magnetic_order": "none"}, "run_times": {"this_property": ["r²SCAN+rVV10 single point with band energies, 2 runs (8 atoms, 32 k-points): 18 s (bands at 32 k-points) and 44 s (bands at 65 k-points) on 4 vCPUs (Intel Xeon).", "r²SCAN+rVV10 single point with band energies, 4 runs (8 atoms, 32 k-points): from 13 s (bands at 86 k-points) to 30 s (bands at 320 k-points) on 16 vCPUs (Intel Xeon), summing to 82 s.", "BoltzTraP2, band interpolation and Boltzmann transport (8 atoms, 2 bands, 260 irreducible k-points): 6 s on 4 vCPUs (AMD EPYC).", "Together these used 26 vCPU-minutes."]}}